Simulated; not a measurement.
{"title": "Solution and diffusion of O in amorphous Ta₅₀C₂₅N₂₅", "host": "amorphous Ta₅₀C₂₅N₂₅", "guest": "O", "method": "Plane-wave PAW DFT in VASP 6.6.1, as means over periodic cells of 100 to 120 atoms that learned potentials quenched. The learned potential PET-MAD-S 1.6 mapped the guest's sites and hops. r²SCAN chose among them, and relaxed the lowest site and the highest saddle. PBEsol and RPBE are single points on those structures, scaled to their own volumes of the host, and may themselves prefer others. The searches, relaxations and vibrations used 400 eV, the k-point (¼, ¼, ¼), Gaussian smearing of 0.15 eV and, for most elements, cheaper PAW files. The final single points used 500 eV, a shifted 2×2×2 mesh and smearing of 0.1 eV, extrapolated to none, with the files C_GW_new, N_GW_new, O_GW_new, Ta_pv. Atoms were moved without spin. r²SCAN's final run was repeated from starting moments for the glass alone, and for another structure if that or a rough test of its own gained over 0.01 eV. The lower counts, and the other methods have no spin. r²SCAN favours moments, so a few μB in a cell needn't mean that the real glass is magnetic. The potential's own forces on the glass alone were subtracted from it, and we added weak springs against the glass's rearrangements, which it puts too low. Sites and tops were ranked by DFT's single points, less the potential's estimate of their further relaxation, and it also chose the steps of DFT's relaxations. The highest saddle was converged on DFT's forces, has a negative curvature along its mode, and was relaxed to both sides. The energies of the other sites and tops are r²SCAN's single points at structures that the potential relaxed, and so are too high, and can lie over the converged saddle. The chain's neighbours and jumps are all the potential's, and its sample of places is spread evenly over the potential's ranking.", "lab_check": "This sort of case hasn't been checked against measurements. For H in metallic glasses, the same calculation mostly gave barriers that were too high, by 30 to 80%, and too low a D.", "known_errors": "Six cells with H, O or F were repeated in r²SCAN in four ways: on a 3×3×3 mesh, at 600 eV with more exact PAW files, relaxed on the final settings, and in a second program (our DFT code). The activation energy of diffusion moved by at most 0.08 eV or 6%, and the solution energy by at most 0.03 eV or 14% for H, and 0.11 eV or 3% for O and F. The search can err by more. A harder map, from another seed, changed neither energy in three cells with H. In six with O or F it left the solution energy alone, and changed the activation energy by −7 to +3%, or once by −13% through a fall of the glass's own. In three with Cl it moved the solution energy by −0.9 to +0.2 eV (up to 70%), and the activation energy by −8 to +39%. Relaxing four more sites in DFT gave a lower total energy in 2 of 12 cells with O or F, by 8 and 24% of the activation energy, perhaps through falls of the glass's own. No other guest had these tests. They came before a further search, with the guest in each host atom's place, which a cell names if it had it. Between the cells of one glass, the activation energy of diffusion has a standard deviation of about 15%. The solution energy's is 0.06 eV for H in alloys and 0.2 eV in nitrides and carbides (of a typical 0.4 eV), 0.2 to 0.3 eV for N, O and F (about 10%), 0.3 to 0.4 eV for B, C and Cl (35 to 50%), and 0.2, 0.45 and 0.7 eV for He, S and Ar (about 20%). Br's is 0.7 eV, as large as its typical value. A smaller difference between two hosts may be chance.", "the_host": {"cells": "3 periodic cells with no surface, chosen from four or five for a low energy and no strong Bragg peak, though so small a cell can be partly ordered or demixed. Learned potentials quenched them from the melt (NEP89, under 1 GPa, at about 800 K/ps; PET-MAD-S 1.6 at about 400 K/ps), with springs to keep hot anions from pairing. The learned PET-MAD-S 1.6 annealed each briefly and kept whichever of 370 or more local disturbances, swaps of unlike atoms among them, lowered it, and r²SCAN relaxed it to about zero stress, in our DFT code, which also gave its density and modulus. Such a glass can still settle further, and a deposited film can be more porous, less pure or crystalline.", "atoms_in_a_cell": {"C": 28, "N": 28, "Ta": 56}, "density_g_cm3": 13.26, "rough_bulk_modulus_GPa": 240.0}, "definitions": "The guest is one added, neutral atom in a cell of fixed size. No atom is taken out, so a slow reaction with the film could end lower. Its solution energy is that of the lowest site found, over the glass and one atom's share of triplet O₂ gas, in the same method. The activation energy of permeation is that of the highest saddle on the lowest chain of hops found that repeats without end, in whichever direction is easiest, from the same zero, and can be negative. That of diffusion is the difference of the two. Both are for a dilute guest that has found the lowest site, with no pores, surfaces or other guests, and none of the three includes vibrations. A chain restores the glass once in each period, so any easier way that leaves it changed, as by trading places with its atoms, is missed. Sites at which the potential shows that the glass has had a fall of its own aren't used. Where DFT still finds that the glass's moves at the site or the saddle lower it without the guest, that energy counts from the lower glass. The guest's own damage can hide such a fall, and none is taken out of the total energies of the chain and the other places. Vibrations are the guest's own, harmonic, with the host held, and at the saddle the two highest count. All three can be real there, since the unstable mode also moves the host. A zero-point term is to be added to its energy. D can be off by several orders of magnitude, and by most when cold. It's the chain's mean squared jump times the quantum harmonic rate from the lowest site over the highest saddle, with no tunnelling, no other sites filled and no other saddles. Its mean over the cells is geometric. A partial volume comes from the rise in pressure and the host's rough bulk modulus, and so does the estimated change at a relaxed volume, which isn't included in any value. Neighbours are at most 15% farther than the nearest atom, or 28% once each distance is divided by the sum of the two covalent radii. atoms_near gives the x, y and z from the guest, in Å, of the atoms within 3.4 Å. Charges are Bader's.", "means_over_the_cells": {"solution_energy_eV": {"r²SCAN": -4.03, "PBEsol": -4.0, "RPBE": -3.36}, "activation_energy_of_permeation_eV": {"r²SCAN": -1.44, "PBEsol": -1.39, "RPBE": -0.98}, "activation_energy_of_diffusion_eV": {"r²SCAN": 2.59, "PBEsol": 2.61, "RPBE": 2.38}, "zero-point_terms_eV": {"r²SCAN": {"solution_energy": 0.04, "activation_energy_of_permeation": 0.02, "activation_energy_of_diffusion": -0.02}}, "log10_of_D_in_m²_per_s": {"25 °C": {"r²SCAN": -50.3, "PBEsol": -50.6, "RPBE": -46.8, "spread": 3.8}, "100 °C": {"r²SCAN": -41.5, "PBEsol": -41.8, "RPBE": -38.7, "spread": 3.0}, "400 °C": {"r²SCAN": -25.9, "PBEsol": -26.1, "RPBE": -24.4, "spread": 1.7}}, "log10_of_the_ideal_gas's_pressure_in_bar_that_half_fills_the_lowest_site": {"25 °C": {"r²SCAN": -126.0, "PBEsol": -125.1, "RPBE": -103.6, "spread": 22.5}, "100 °C": {"r²SCAN": -98.8, "PBEsol": -98.0, "RPBE": -80.8, "spread": 17.9}, "400 °C": {"r²SCAN": -50.6, "PBEsol": -50.1, "RPBE": -40.6, "spread": 9.9}}}, "methods_agree_on_the_sign_of": {"solution_energy": true, "activation_energy_of_permeation": true}, "methods'_spread_as_a_%_of_the_activation_energy_of_diffusion": 9, "by_cell": {"cell 1": {"search": "On the potential, 220 starts, 100 shakes of the lower sites and 447 rough paths gave sites at 146 places over 1 Å apart, and 26 saddles. No saddles were found to join 10 of the paths that were refined, which count by their highest points. In its further search for the lowest site, 1429 starts had the guest in a host atom's place, and that atom in a hole beside it.", "solution_energy_eV": {"r²SCAN": -4.05, "PBEsol": -4.19, "RPBE": -3.59}, "activation_energy_of_permeation_eV": {"r²SCAN": -1.12, "PBEsol": -1.42, "RPBE": -0.79}, "activation_energy_of_diffusion_eV": {"r²SCAN": 2.93, "PBEsol": 2.77, "RPBE": 2.8}, "r²SCAN": {"lowest_site": {"neighbours_Å": "Ta 1.99, Ta 2.01, Ta 2.21", "charge_e": -1.23, "cell's_moment_μB": {"with_the_guest": 0.0, "glass_alone": 0.0}, "wavenumbers_per_cm": "375, 452, 596", "partial_volume_Å³": 9.4, "estimated_change_at_a_relaxed_volume_eV": -0.11, "host's_largest_move_Å": "Ta 2.00", "without_the_guest": "the glass relaxes to another state, at +0.23 eV on the searches' settings", "atoms_near": "Ta 0.89 1.78 -0.13; Ta -1.82 -0.30 -0.80; Ta 1.01 -0.91 -1.75; N -0.63 0.11 -2.50; N 1.31 -2.21 -0.29; N 2.09 0.80 -1.62; N -1.70 -2.20 -0.09; N -2.69 0.40 0.89; C -0.70 2.77 -1.08; N 2.55 1.18 1.27; N 0.13 2.69 1.62; Ta -1.93 2.35 1.12"}, "highest_saddle": {"neighbours_Å": "Ta 1.92, Ta 2.01, Ta 2.09", "charge_e": -1.25, "cell's_moment_μB": {"with_the_guest": 0.0, "glass_alone": 0.0}, "wavenumbers_per_cm": "165i, 474, 755", "partial_volume_Å³": 7.4, "estimated_change_at_a_relaxed_volume_eV": -0.07, "host's_largest_move_Å": "C 1.56", "without_the_guest": "the glass relaxes to another state, at +0.50 eV on the searches' settings", "atoms_near": "Ta -0.04 -1.44 1.27; Ta -0.89 0.80 -1.62; Ta 1.69 1.20 0.23; N 1.75 -0.59 1.70; N -2.46 -0.35 -0.70; C 0.00 2.54 -0.55; C 0.84 0.12 -2.54; Ta 2.43 -1.57 -0.16; Ta -0.83 2.56 1.44; N 0.07 1.44 2.92"}, "total_energies_over_the_lowest_site's_on_the_searches'_settings_eV": {"an_even_sample_of_the_places": [["1 N, 4 Ta", 1.4], ["3 Ta", 1.56], ["1 N, 4 Ta", 1.98], ["1 C, 3 Ta", 2.96], ["5 Ta", 3.24], ["4 Ta", 3.34], ["1 N, 3 Ta", 4.23], ["1 C, 4 Ta", 5.07], ["1 N, 3 Ta", 4.74], ["1 N, 3 Ta", 5.75]], "one_period_of_the_chain": [{"from": "4 Ta", "site_eV": 2.26, "jump_Å": 2.0, "through": "3 Ta", "converged_saddle_eV": 2.8}, {"from": "4 Ta", "site_eV": 1.48, "jump_Å": 1.1, "through": "3 Ta", "top_eV": 1.89}, {"from": "4 Ta", "site_eV": 1.45, "jump_Å": 1.5, "through": "3 Ta", "top_eV": 2.33}, {"from": "3 Ta", "site_eV": 1.89, "jump_Å": 1.1, "through": "3 Ta", "rough_path's_top_eV": 1.81}, {"from": "3 Ta", "site_eV": 1.01, "jump_Å": 1.7, "through": "3 Ta", "top_eV": 2.26}, {"from": "3 Ta", "site_eV": 1.87, "jump_Å": 0.4, "through": "3 Ta", "top_eV": 2.39}, {"from": "3 Ta", "site_eV": 1.54, "jump_Å": 0.8, "through": "2 Ta", "top_eV": 1.59}, {"from": "3 Ta", "site_eV": 1.38, "jump_Å": 1.7, "through": "1 Ta", "top_eV": 2.35}, {"from": "2 Ta", "site_eV": 2.03, "jump_Å": 1.0, "through": "1 N, 4 Ta", "top_eV": 2.4}, {"from": "2 N, 4 Ta", "site_eV": 2.33, "jump_Å": 1.4, "through": "1 N, 4 Ta", "top_eV": 2.34}, {"from": "2 N, 5 Ta", "site_eV": 2.28, "jump_Å": 1.5, "through": "1 N, 4 Ta", "top_eV": 2.74}, {"from": "3 Ta", "site_eV": 1.99, "jump_Å": 2.1, "through": "2 Ta", "top_eV": 2.51}, {"from": "4 Ta", "site_eV": 0.91, "jump_Å": 2.2, "through": "3 Ta", "top_eV": 2.46}, {"from": "1 C, 4 Ta", "site_eV": 2.0, "jump_Å": 2.6, "through": "1 N, 3 Ta", "rough_path's_top_eV": 2.8}, {"from": "4 Ta", "site_eV": 1.72, "jump_Å": 0.0, "saddle": "none on the potential"}, {"from": "4 Ta", "site_eV": 1.89, "jump_Å": 0.0, "through": "4 Ta", "top_eV": 2.28}]}}}, "cell 2": {"search": "On the potential, 220 starts, 100 shakes of the lower sites and 402 rough paths gave sites at 125 places over 1 Å apart, and 42 saddles. No saddles were found to join 11 of the paths that were refined, which count by their highest points. Of its 177 minima, 6 weren't used, as the glass there had made a move that, on the potential, also lowers it without the guest. In its further search for the lowest site, 1419 starts had the guest in a host atom's place, and that atom in a hole beside it.", "solution_energy_eV": {"r²SCAN": -3.89, "PBEsol": -3.71, "RPBE": -3.16}, "activation_energy_of_permeation_eV": {"r²SCAN": -1.53, "PBEsol": -1.22, "RPBE": -0.92}, "activation_energy_of_diffusion_eV": {"r²SCAN": 2.36, "PBEsol": 2.49, "RPBE": 2.23}, "r²SCAN": {"lowest_site": {"neighbours_Å": "Ta 2.06, Ta 2.07, Ta 2.20, Ta 2.29", "charge_e": -1.3, "cell's_moment_μB": {"with_the_guest": 0.0, "glass_alone": 0.0}, "wavenumbers_per_cm": "414, 487, 548", "partial_volume_Å³": 4.8, "estimated_change_at_a_relaxed_volume_eV": -0.01, "host's_largest_move_Å": "Ta 0.19", "without_the_guest": "the glass relaxes back", "atoms_near": "Ta -1.34 -0.77 1.36; Ta -0.95 -1.01 -1.54; Ta -0.95 1.89 -0.59; Ta 1.74 -1.13 0.96; N 2.39 -0.24 -0.84; N -0.94 -2.49 0.03; N 0.85 1.83 -1.82; N -2.44 0.94 0.83; Ta 2.19 1.69 0.03; C 2.04 0.64 1.97; N 0.22 -1.68 2.37; C -1.94 0.82 -2.28; C 0.49 -0.72 -3.08"}, "highest_saddle": {"neighbours_Å": "Ta 2.04, Ta 2.08, Ta 2.09", "charge_e": -1.26, "cell's_moment_μB": {"with_the_guest": 0.0, "glass_alone": 0.0}, "wavenumbers_per_cm": "67, 423, 677", "partial_volume_Å³": 8.6, "estimated_change_at_a_relaxed_volume_eV": -0.03, "host's_largest_move_Å": "N 1.66", "without_the_guest": "the glass relaxes to another state, at +1.48 eV on the searches' settings", "atoms_near": "Ta -1.78 -0.31 -0.94; Ta 1.57 -0.32 -1.32; Ta 1.26 -0.45 1.60; N 2.10 1.20 0.46; N -2.16 0.52 1.20; C -0.29 -0.16 -2.67; Ta -1.61 -1.51 1.59; C 0.09 -2.63 1.10; C 2.28 -1.77 0.02; Ta 0.12 2.17 -1.92; Ta 0.65 2.52 1.37; C 0.34 -1.61 -2.62; C -1.98 1.82 -1.57; Ta -0.32 -3.11 -1.00"}, "total_energies_over_the_lowest_site's_on_the_searches'_settings_eV": {"an_even_sample_of_the_places": [["4 Ta", 0.59], ["5 Ta", 1.23], ["4 Ta", 1.59], ["3 Ta", 1.56], ["4 Ta", 2.65], ["1 C, 3 Ta", 3.38], ["1 C, 4 Ta", 3.81], ["1 C, 4 Ta", 4.4], ["1 C, 4 Ta", 4.84], ["2 C, 2 Ta", 5.94]], "one_period_of_the_chain": [{"from": "5 Ta", "site_eV": 1.89, "jump_Å": 2.2, "through": "3 Ta", "converged_saddle_eV": 2.56}, {"from": "5 Ta", "site_eV": 1.53, "jump_Å": 0.0, "through": "5 Ta", "top_eV": 2.0}, {"from": "5 Ta", "site_eV": 1.29, "jump_Å": 1.9, "through": "3 Ta", "top_eV": 2.27}, {"from": "5 Ta", "site_eV": 1.56, "jump_Å": 1.8, "through": "3 Ta", "top_eV": 2.26}, {"from": "5 Ta", "site_eV": 1.01, "jump_Å": 0.1, "through": "5 Ta", "top_eV": 1.87}, {"from": "5 Ta", "site_eV": 1.45, "jump_Å": 2.4, "through": "3 Ta", "rough_path's_top_eV": 2.3}, {"from": "5 Ta", "site_eV": 0.49, "jump_Å": 0.1, "through": "5 Ta", "top_eV": 0.57}, {"from": "5 Ta", "site_eV": 0.4, "jump_Å": 3.6, "through": "3 Ta", "rough_path's_top_eV": 2.43}, {"from": "4 Ta", "site_eV": 2.26, "jump_Å": 1.7, "through": "4 Ta", "top_eV": 2.4}, {"from": "4 Ta", "site_eV": 0.97, "jump_Å": 1.7, "through": "2 Ta", "top_eV": 1.76}, {"from": "3 Ta", "site_eV": 1.36, "jump_Å": 3.1, "through": "3 Ta", "rough_path's_top_eV": 2.56}, {"from": "4 Ta", "site_eV": 1.29, "jump_Å": 0.5, "saddle": "none on the potential"}, {"from": "4 Ta", "site_eV": 2.06, "jump_Å": 1.9, "through": "2 Ta", "top_eV": 2.59}]}}}, "cell 3": {"search": "On the potential, 220 starts, 100 shakes of the lower sites and 408 rough paths gave sites at 129 places over 1 Å apart, and 44 saddles. No saddles were found to join 13 of the paths that were refined, which count by their highest points. In its further search for the lowest site, 1454 starts had the guest in a host atom's place, and that atom in a hole beside it.", "solution_energy_eV": {"r²SCAN": -4.14, "PBEsol": -4.1, "RPBE": -3.34}, "activation_energy_of_permeation_eV": {"r²SCAN": -1.67, "PBEsol": -1.54, "RPBE": -1.23}, "activation_energy_of_diffusion_eV": {"r²SCAN": 2.47, "PBEsol": 2.56, "RPBE": 2.11}, "r²SCAN": {"lowest_site": {"neighbours_Å": "Ta 2.11, Ta 2.13, Ta 2.14, Ta 2.38", "charge_e": -1.31, "cell's_moment_μB": {"with_the_guest": 0.0, "glass_alone": 0.0}, "wavenumbers_per_cm": "372, 432, 479", "partial_volume_Å³": -0.7, "estimated_change_at_a_relaxed_volume_eV": 0.0, "host's_largest_move_Å": "N 2.55", "without_the_guest": "the glass relaxes to another state, at +0.09 eV on the searches' settings", "atoms_near": "Ta 0.69 -0.34 1.96; Ta 0.87 -1.77 -0.80; Ta 1.12 1.80 -0.28; Ta -2.20 -0.79 -0.46; N 1.71 0.10 -1.96; N 2.25 -1.23 0.66; C -2.44 0.84 1.41; N -0.42 2.46 -1.56; C -1.08 -2.53 -1.07; N -1.64 -0.03 -2.46; Ta -0.64 2.29 2.35; Ta 0.15 1.02 -3.20"}, "highest_saddle": {"neighbours_Å": "Ta 1.94, Ta 2.16, Ta 2.17", "charge_e": -1.24, "cell's_moment_μB": {"with_the_guest": 0.0, "glass_alone": 0.0}, "wavenumbers_per_cm": "338, 417, 656", "partial_volume_Å³": 8.1, "estimated_change_at_a_relaxed_volume_eV": -0.08, "host's_largest_move_Å": "N 0.96", "without_the_guest": "the glass relaxes back", "atoms_near": "Ta -1.27 0.73 1.28; Ta 0.18 1.95 -0.91; Ta 2.00 0.24 0.82; N 1.74 -1.65 -0.33; N 2.10 0.98 -1.11; C 0.88 2.11 1.25; N -1.18 -1.68 -2.00; C -2.07 1.86 -0.71; Ta 0.85 -2.53 1.24; Ta -2.05 0.20 -2.21; N -2.49 -0.98 1.44; N 0.04 -1.34 2.78; N -0.33 1.02 -3.03; Ta 0.73 -2.52 -1.93; Ta -2.40 -2.33 -0.25"}, "total_energies_over_the_lowest_site's_on_the_searches'_settings_eV": {"an_even_sample_of_the_places": [["4 Ta", 0.59], ["4 Ta", 1.22], ["4 Ta", 1.75], ["4 Ta", 1.85], ["4 Ta", 2.19], ["1 C, 4 Ta", 3.45], ["1 C, 3 Ta", 4.45], ["1 C, 3 Ta", 4.34], ["1 C, 3 Ta", 5.37], ["1 C, 3 Ta", 6.03]], "one_period_of_the_chain": [{"from": "3 Ta", "site_eV": 1.7, "jump_Å": 0.2, "through": "3 Ta", "converged_saddle_eV": 2.67}, {"from": "3 Ta", "site_eV": 1.84, "jump_Å": 2.0, "through": "3 Ta", "top_eV": 1.96}, {"from": "4 Ta", "site_eV": 1.21, "jump_Å": 2.9, "through": "3 Ta", "top_eV": 2.6}, {"from": "4 Ta", "site_eV": 1.36, "jump_Å": 0.1, "through": "4 Ta", "top_eV": 1.34}, {"from": "4 Ta", "site_eV": 1.14, "jump_Å": 0.1, "through": "4 Ta", "top_eV": 2.88}, {"from": "4 Ta", "site_eV": 1.19, "jump_Å": 1.5, "through": "3 Ta", "top_eV": 1.9}, {"from": "4 Ta", "site_eV": 1.79, "jump_Å": 0.2, "saddle": "none on the potential"}, {"from": "4 Ta", "site_eV": 1.75, "jump_Å": 1.1, "through": "5 Ta", "top_eV": 1.81}, {"from": "4 Ta", "site_eV": 2.03, "jump_Å": 1.1, "through": "4 Ta", "rough_path's_top_eV": 2.05}, {"from": "4 Ta", "site_eV": 1.95, "jump_Å": 3.0, "through": "3 Ta", "rough_path's_top_eV": 2.77}, {"from": "4 Ta", "site_eV": 0.49, "jump_Å": 0.0, "through": "4 Ta", "top_eV": 0.86}, {"from": "4 Ta", "site_eV": 0.72, "jump_Å": 2.2, "through": "3 Ta", "top_eV": 1.64}, {"from": "2 N, 4 Ta", "site_eV": 1.49, "jump_Å": 1.4, "through": "2 N, 4 Ta", "top_eV": 2.71}, {"from": "1 N, 3 Ta", "site_eV": 2.65, "jump_Å": 1.6, "through": "2 Ta", "converged_saddle_eV": 2.65}]}}}}, "doubts": ["Some of these results are doubtful; see the notes after them."], "notes_on_the_results": {"doubts": ["In cell 1, at the lowest site one of the host's Ta atoms has moved 2.0 Å, to another place. The search can miss lower sites of that sort, and the way to this one wasn't calculated.", "In cell 3, at the lowest site one of the host's N atoms has moved 2.6 Å, to another place. The search can miss lower sites of that sort, and the way to this one wasn't calculated.", "In cell 3, the motion across the highest saddle is chiefly that of the host's atoms, so the guest's own vibrations give a poor prefactor."]}, "run_times": ["r²SCAN relaxation of the glass alone, in VASP, 3 runs (112 atoms): 256 to 296 s each on 16 vCPUs (AMD EPYC, Intel Xeon).", "a map of the guest's sites and hops on the learned potential PET-MAD-S 1.6, 3 runs (113 atoms): 4,870 to 6,301 s each on 32 vCPUs (AMD EPYC, Intel Xeon).", "r²SCAN single points, relaxations and vibrations at the guest's sites, in VASP, 5 runs (113 atoms): 312 to 2,963 s each on 32 vCPUs (AMD EPYC, Intel Xeon).", "final r²SCAN single point without spin, in VASP, 10 runs (112 to 113 atoms): 775 to 1,030 s each on 32 vCPUs (AMD EPYC, Intel Xeon).", "final r²SCAN single point with spin, in VASP, 3 runs (112 atoms): 1,582 to 1,816 s each on 32 vCPUs (AMD EPYC, Intel Xeon).", "r²SCAN single points with and without spin, in VASP, 7 runs (113 atoms): 368 to 760 s each on 16 vCPUs (AMD EPYC, Intel Xeon).", "final PBEsol single point without spin, in VASP, 10 runs (112 to 113 atoms): 291 to 481 s each on 32 vCPUs (AMD EPYC, Intel Xeon).", "final RPBE single point without spin, in VASP, 10 runs (112 to 113 atoms): 288 to 435 s each on 32 vCPUs (AMD EPYC, Intel Xeon).", "r²SCAN relaxation of the glass with its guest taken out, in VASP, 19 runs (112 atoms): 327 to 1,432 s each on 16 vCPUs (AMD EPYC, Intel Xeon).", "r²SCAN single points, saddles and vibrations along the guest's chains of hops, in VASP, 3 runs (113 atoms): 3,131 to 9,255 s each on 32 vCPUs (AMD EPYC).", "the guest in the host's atoms' places, on the learned potential PET-MAD-S 1.6, 3 runs (113 atoms): 1,577 to 2,208 s each on 32 vCPUs (AMD EPYC, Intel Xeon).", "r²SCAN single points of the guest's gas or crystal, in VASP (2 atoms): 526 s on 16 vCPUs (AMD EPYC).", "PBEsol single points of the guest's gas or crystal, in VASP (2 atoms): 488 s on 16 vCPUs (AMD EPYC).", "RPBE single points of the guest's gas or crystal, in VASP (2 atoms): 416 s on 16 vCPUs (AMD EPYC)."]}